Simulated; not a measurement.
{"formula": "Ba4Y3F17", "space_group": "P1", "property": "spin–orbit splittings at the band edges", "method": {"name": "r²SCAN with spin–orbit coupling", "program": "dft", "known_error": "In our tests on 11 semiconductors with no atom heavier than tellurium, r²SCAN's split-off energies were typically 5% under the measured ones (in Carrier and Wei, arXiv:cond-mat/0403409), while its gaps are usually too narrow, and its spin splittings have had only one test against measurement (Sakano et al., arXiv:1205.3005)."}, "notes": ["The bands, and so the gap, were made self-consistent with spin–orbit coupling, with no atom moved.", "The remaining notes are on the crystal's structure and ground state.", "The gap of a halide in r²SCAN is typically 25 to 35% too narrow, by our tests."], "caution": "Some of these results are doubtful; see the notes after them.", "values": {"r²SCAN_gap_without_the_coupling_eV": 7.55, "r²SCAN_gap_with_the_coupling_eV": 7.54, "valence_top_at": "Γ", "conduction_bottom_at": "Γ", "valence_spin_splitting_meV": 0, "valence_spin_splitting_coefficient_α_eV_Å": "under 0.05", "conduction_spin_splitting_meV": 0, "conduction_spin_splitting_coefficient_α_eV_Å": "under 0.05"}, "structure": {"cell": {"a": 9.262, "b": 9.298, "c": 9.364, "alpha": 72.77, "beta": 72.89, "gamma": 73.03}, "sites": [["Ba", "1a", 0, 0, 0], ["Ba", "1a", 0.0436, 0.6224, 0.789], ["Ba", "1a", 0.1986, 0.946, 0.3699], ["Ba", "1a", 0.2551, 0.5731, 0.1712], ["Ba", "1a", 0.3695, 0.2018, 0.939], ["Ba", "1a", 0.4236, 0.8373, 0.7432], ["Ba", "1a", 0.5767, 0.1554, 0.326], ["Ba", "1a", 0.6225, 0.779, 0.1058], ["Y", "1a", 0.1273, 0.2757, 0.5906], ["Y", "1a", 0.4718, 0.4955, 0.5247], ["Y", "1a", 0.705, 0.4159, 0.8915], ["Y", "1a", 0.7896, 0.0673, 0.6622], ["Y", "1a", 0.8437, 0.7265, 0.4475], ["Y", "1a", 0.9232, 0.3529, 0.2218], ["F", "1a", 0.039, 0.0512, 0.6573], ["F", "1a", 0.0485, 0.8048, 0.2736], ["F", "1a", 0.0491, 0.5386, 0.5106], ["F", "1a", 0.0967, 0.1518, 0.1366], ["F", "1a", 0.1168, 0.2898, 0.3486], ["F", "1a", 0.1276, 0.4352, 0.0421], ["F", "1a", 0.1735, 0.7457, 0.9197], ["F", "1a", 0.2275, 0.1089, 0.7898], ["F", "1a", 0.2672, 0.3992, 0.6938], ["F", "1a", 0.2998, 0.7039, 0.603], ["F", "1a", 0.3184, 0.8872, 0.0508], ["F", "1a", 0.3258, 0.0735, 0.5096], ["F", "1a", 0.3481, 0.3783, 0.4202], ["F", "1a", 0.3964, 0.6702, 0.3207], ["F", "1a", 0.451, 0.0286, 0.1944], ["F", "1a", 0.4951, 0.3423, 0.0712], ["F", "1a", 0.5226, 0.4668, 0.7549], ["F", "1a", 0.5317, 0.6217, 0.9676], ["F", "1a", 0.574, 0.2377, 0.6006], ["F", "1a", 0.5813, 0.9778, 0.8302], ["F", "1a", 0.6162, 0.6732, 0.4708], ["F", "1a", 0.6628, 0.4302, 0.322], ["F", "1a", 0.6738, 0.9295, 0.5449], ["F", "1a", 0.723, 0.1769, 0.8693], ["F", "1a", 0.7639, 0.8993, 0.2404], ["F", "1a", 0.7685, 0.621, 0.7062], ["F", "1a", 0.8013, 0.2491, 0.1015], ["F", "1a", 0.8202, 0.5263, 0.0184], ["F", "1a", 0.862, 0.3116, 0.5866], ["F", "1a", 0.8573, 0.8729, 0.8736], ["F", "1a", 0.8661, 0.138, 0.3981], ["F", "1a", 0.9058, 0.5812, 0.2691], ["F", "1a", 0.9493, 0.8458, 0.5659], ["F", "1a", 0.9679, 0.3373, 0.8117]], "relaxed_in": "r²SCAN", "starting_structure": "a calculated one from the Materials Project"}, "ground_state": {"method": "r²SCAN", "program": "dft", "energy_above_hull_meV_per_atom": 0, "magnetic_order": "none"}, "notes_on_the_results": {"notes": ["Without the coupling, the valence edge at Γ has three levels within 100 meV. With it, the second pair of levels there lies 86 meV lower than the first, and the third 132 meV lower. The closest fit to one threefold level has a split-off energy of 59 meV. That doesn't count as a value, since without the coupling another level lies only 103 meV beyond them, and may be among those pairs.", "Without the coupling, the conduction edge isn't a threefold level that lies clear of the other bands, so it gets no split-off energy.", "Spins at the valence edge: the band's two branches lie within 1 meV of each other. Near Γ they have no splitting that is linear in k, or one with a coefficient under 0.05 eV Å.", "Spins at the conduction edge: the band's two branches lie within 1 meV of each other. Near Γ they have no splitting that is linear in k, or one with a coefficient under 0.05 eV Å."]}, "run_times": {"this_property": ["r²SCAN+SOC single point with band energies (48 atoms, 12 k-points, with a search for the band edges over many further k-points): 13 min on 16 vCPUs (Intel Xeon)."]}}